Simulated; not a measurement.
{"series": "Ions by the loss of CF3 from P(CF3)ₙ, in the gas", "what_changes": "the number of CF3 ligands, n", "about": "These values are gathered from the members' own records, and the series may have further members that aren't given here. A pair of members is compared in the methods that have both. The methods disagree on it if two put it in opposite orders, each by more than any stated margin, and it's otherwise too close to tell if one is within that margin. Signs are counted likewise. A percentage is null where the mean size is within the margin. Agreement between methods doesn't show that they're right.", "quantities": [{"quantity": "the threshold at 0 K of dissociative attachment, with the electron on what is lost, in eV", "methods_and_checks": ["A threshold is the least energy that an electron has to bring for the parts at rest, with no barrier or resonance calculated, and a negative one means that the step gives out energy. Single points in PySCF, in a triple-zeta basis with diffuse functions (quadruple zeta for CCSD(T)), on ωB97X-D3(BJ) structures, with a shared spin–orbit shift and, unless the value is vertical, zero-point energy. A member may never have been made. Each ion has the lowest form that any start reached. Other isomers weren't searched for, and may lie lower. Thresholds of attachment aren't checked against measurements."], "members": [{"member": "e⁻ + P(CF3) → P + CF3⁻", "ωB97M-V": 0.89, "PBE0-D3(BJ)": 1.11, "r²SCAN-D4": 1.05, "B2GP-PLYP-D3(BJ)": 0.88, "CCSD(T)": 0.78}, {"member": "e⁻ + P(CF3)2 → P(CF3) + CF3⁻", "ωB97M-V": 1.04, "PBE0-D3(BJ)": 1.17, "r²SCAN-D4": 1.14, "B2GP-PLYP-D3(BJ)": 1.01, "CCSD(T)": 0.98}, {"member": "e⁻ + P(CF3)3 → P(CF3)2 + CF3⁻", "ωB97M-V": 1.21, "PBE0-D3(BJ)": 1.26, "r²SCAN-D4": 1.21, "B2GP-PLYP-D3(BJ)": 1.17}], "agreement": {"margin": 0.05, "all methods": {"on_each_member's_sign": {"agree": 3, "disagree": 0}, "on_each_pair's_order": {"agree": 3, "disagree": 0}}, "PBE0-D3(BJ) against ωB97M-V": {"on_each_member's_sign": {"agree": 3, "disagree": 0}, "on_each_pair's_order": {"agree": 3, "disagree": 0}, "mean_difference": 0.133, "mean_absolute_difference_as_percent_of_the_mean_size": 12.7, "mean_absolute_difference_in_changes_between_members_as_percent_of_their_mean_size": 53.1}, "r²SCAN-D4 against ωB97M-V": {"on_each_member's_sign": {"agree": 3, "disagree": 0}, "on_each_pair's_order": {"agree": 3, "disagree": 0}, "mean_difference": 0.0867, "mean_absolute_difference_as_percent_of_the_mean_size": 8.3, "mean_absolute_difference_in_changes_between_members_as_percent_of_their_mean_size": 50.0}, "B2GP-PLYP-D3(BJ) against ωB97M-V": {"on_each_member's_sign": {"agree": 3, "disagree": 0}, "on_each_pair's_order": {"agree": 3, "disagree": 0}, "mean_difference": -0.0267, "mean_absolute_difference_as_percent_of_the_mean_size": 2.5, "mean_absolute_difference_in_changes_between_members_as_percent_of_their_mean_size": 9.4}, "CCSD(T) against ωB97M-V": {"on_each_member's_sign": {"agree": 2, "disagree": 0}, "on_each_pair's_order": {"agree": 1, "disagree": 0}, "mean_difference": -0.085, "mean_absolute_difference_as_percent_of_the_mean_size": 8.8, "mean_absolute_difference_in_changes_between_members_as_percent_of_their_mean_size": 33.3}}}, {"quantity": "the threshold at 0 K of dissociative ionisation, in eV", "methods_and_checks": ["A threshold is the least energy that an electron has to bring for the parts at rest, with no barrier or resonance calculated, and a negative one means that the step gives out energy. Single points in PySCF, in a triple-zeta basis with diffuse functions (quadruple zeta for CCSD(T)), on ωB97X-D3(BJ) structures, with a shared spin–orbit shift and, unless the value is vertical, zero-point energy. A member may never have been made. Each ion has the lowest form that any start reached. Other isomers weren't searched for, and may lie lower. The check that follows covers only the members that are marked as within it. On 16 measured thresholds of dissociative ionisation (of halomethanes, three hydrides and three carbonyls), ωB97M-V is off by a mean of 0.25 eV (2.1%), which passes the limit of 3% that was set beforehand, as do its trends."], "members": [{"member": "e⁻ + P(CF3) → P⁺ + CF3 + 2 e⁻", "ωB97M-V": 12.98, "PBE0-D3(BJ)": 13.12, "r²SCAN-D4": 13.17, "B2GP-PLYP-D3(BJ)": 12.88, "CCSD(T)": 13.03}, {"member": "e⁻ + P(CF3)2 → P(CF3)⁺ (rearranged) + CF3 + 2 e⁻", "note": "P(CF3)⁺ has 1 stretched or broken C–F bond (2.51 Å) and 1 new P–F contact at a bonding distance (1.55 Å). So this value isn't comparable with an intact ion's.", "ωB97M-V": 10.85, "PBE0-D3(BJ)": 10.85, "r²SCAN-D4": 10.75, "B2GP-PLYP-D3(BJ)": 10.84, "CCSD(T)": 11.05}, {"member": "e⁻ + P(CF3)3 → P(CF3)2⁺ (rearranged) + CF3 + 2 e⁻", "note": "P(CF3)2⁺ has 1 stretched or broken C–F bond (2.57 Å) and 1 new P–F contact at a bonding distance (1.56 Å). So this value isn't comparable with an intact ion's.", "ωB97M-V": 11.49, "PBE0-D3(BJ)": 11.34, "r²SCAN-D4": 11.21, "B2GP-PLYP-D3(BJ)": 11.39}], "agreement": {"margin": 0.05, "all methods": {"on_each_member's_sign": {"agree": 3, "disagree": 0}, "on_each_pair's_order": {"agree": 3, "disagree": 0}}, "PBE0-D3(BJ) against ωB97M-V": {"on_each_member's_sign": {"agree": 3, "disagree": 0}, "on_each_pair's_order": {"agree": 3, "disagree": 0}, "mean_difference": -0.00333, "mean_absolute_difference_as_percent_of_the_mean_size": 0.8, "mean_absolute_difference_in_changes_between_members_as_percent_of_their_mean_size": 13.6}, "r²SCAN-D4 against ωB97M-V": {"on_each_member's_sign": {"agree": 3, "disagree": 0}, "on_each_pair's_order": {"agree": 3, "disagree": 0}, "mean_difference": -0.0633, "mean_absolute_difference_as_percent_of_the_mean_size": 1.6, "mean_absolute_difference_in_changes_between_members_as_percent_of_their_mean_size": 22.1}, "B2GP-PLYP-D3(BJ) against ωB97M-V": {"on_each_member's_sign": {"agree": 3, "disagree": 0}, "on_each_pair's_order": {"agree": 3, "disagree": 0}, "mean_difference": -0.07, "mean_absolute_difference_as_percent_of_the_mean_size": 0.6, "mean_absolute_difference_in_changes_between_members_as_percent_of_their_mean_size": 4.2}, "CCSD(T) against ωB97M-V": {"on_each_member's_sign": {"agree": 2, "disagree": 0}, "on_each_pair's_order": {"agree": 1, "disagree": 0}, "mean_difference": 0.125, "mean_absolute_difference_as_percent_of_the_mean_size": 1.0, "mean_absolute_difference_in_changes_between_members_as_percent_of_their_mean_size": 7.0}}}, {"quantity": "the threshold at 0 K of dissociative attachment, with the electron on what remains, in eV", "methods_and_checks": ["A threshold is the least energy that an electron has to bring for the parts at rest, with no barrier or resonance calculated, and a negative one means that the step gives out energy. Single points in PySCF, in a triple-zeta basis with diffuse functions (quadruple zeta for CCSD(T)), on ωB97X-D3(BJ) structures, with a shared spin–orbit shift and, unless the value is vertical, zero-point energy. A member may never have been made. Each ion has the lowest form that any start reached. Other isomers weren't searched for, and may lie lower. Thresholds of attachment aren't checked against measurements."], "members": [{"member": "e⁻ + P(CF3) → P⁻ + CF3", "ωB97M-V": 1.94, "PBE0-D3(BJ)": 1.84, "r²SCAN-D4": 1.79, "B2GP-PLYP-D3(BJ)": 1.87, "CCSD(T)": 1.87}, {"member": "e⁻ + P(CF3)2 → P(CF3)⁻ + CF3", "ωB97M-V": 1.0, "PBE0-D3(BJ)": 0.9, "r²SCAN-D4": 0.84, "B2GP-PLYP-D3(BJ)": 0.9, "CCSD(T)": 0.93}, {"member": "e⁻ + P(CF3)3 → P(CF3)2⁻ + CF3", "ωB97M-V": 0.21, "PBE0-D3(BJ)": 0.1, "r²SCAN-D4": 0.06, "B2GP-PLYP-D3(BJ)": 0.08}], "agreement": {"margin": 0.05, "all methods": {"on_each_member's_sign": {"agree": 3, "disagree": 0}, "on_each_pair's_order": {"agree": 3, "disagree": 0}}, "PBE0-D3(BJ) against ωB97M-V": {"on_each_member's_sign": {"agree": 3, "disagree": 0}, "on_each_pair's_order": {"agree": 3, "disagree": 0}, "mean_difference": -0.103, "mean_absolute_difference_as_percent_of_the_mean_size": 9.8, "mean_absolute_difference_in_changes_between_members_as_percent_of_their_mean_size": 0.6}, "r²SCAN-D4 against ωB97M-V": {"on_each_member's_sign": {"agree": 3, "disagree": 0}, "on_each_pair's_order": {"agree": 3, "disagree": 0}, "mean_difference": -0.153, "mean_absolute_difference_as_percent_of_the_mean_size": 14.6, "mean_absolute_difference_in_changes_between_members_as_percent_of_their_mean_size": 0.6}, "B2GP-PLYP-D3(BJ) against ωB97M-V": {"on_each_member's_sign": {"agree": 3, "disagree": 0}, "on_each_pair's_order": {"agree": 3, "disagree": 0}, "mean_difference": -0.1, "mean_absolute_difference_as_percent_of_the_mean_size": 9.5, "mean_absolute_difference_in_changes_between_members_as_percent_of_their_mean_size": 3.5}, "CCSD(T) against ωB97M-V": {"on_each_member's_sign": {"agree": 2, "disagree": 0}, "on_each_pair's_order": {"agree": 1, "disagree": 0}, "mean_difference": -0.07, "mean_absolute_difference_as_percent_of_the_mean_size": 4.8, "mean_absolute_difference_in_changes_between_members_as_percent_of_their_mean_size": 0.0}}}]}